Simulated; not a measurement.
{"formula": "Ba3V2Se8", "space_group": "R-3m", "property": "lattice thermal conductivity", "of": {"temperature_K": 300}, "method": {"name": "harmonic phonons by finite displacements in r²SCAN+rVV10", "program": "Our DFT code for the forces and phonopy 4.13 for the interpolation, with our own scripts for the force constants and sums", "known_error": "In our tests of r²SCAN, 11 of 136 crystals with a measured structure had an imaginary mode, and in 7 crystals whose lowest mode was at 20i to 73i cm⁻¹, VASP's lay within 9 cm⁻¹ of it."}, "notes": ["Wavevectors q are in the reciprocal axes of the conventional cell."], "caution": "Some of these results are doubtful; see the notes after them.", "structure": {"cell": {"a": 6.942, "c": 27.347}, "sites": [["Ba", "3a", 0, 0, 0], ["Ba", "6c", 0, 0, 0.2099], ["V", "6c", 0, 0, 0.4075], ["Se", "6c", 0, 0, 0.3251], ["Se", "18h", 0.1595, 0.8405, 0.1052]], "relaxed_in": "r²SCAN+rVV10", "starting_structure": "a calculated one from the Open Quantum Materials Database"}, "values": {"conductivity_W_per_m_K": null}, "ground_state": {"method": "r²SCAN+rVV10", "program": "our DFT code", "energy_above_hull_meV_per_atom": 14, "magnetic_order": "none"}, "notes_on_the_results": {"notes": ["No conductivity was calculated, since the Boltzmann equation needs every phonon to be real.", "There are imaginary modes at 4 of the 4 wavevectors that were calculated. The lowest calculated mode is 33i cm⁻¹ at q = (0, 0, 3/2). It has 51% of its kinetic energy on Se and 49% on Ba, and moves the atoms mostly perpendicular to c. Ba moves furthest. So the crystal would distort at 0 K, unless zero-point motion prevents it. Heat can make such a structure stable, which harmonic phonons can't show.", "The remaining notes are on the crystal's structure and ground state.", "At its size, the gap in r²SCAN+rVV10 is typically 20 to 40% too narrow, by our tests, and can be under half the real one."]}, "run_times": {"this_property": ["Our DFT code, r²SCAN+rVV10 single point, 45 runs: from 12 s (13 atoms, 200 k-points) to 2.1 min (26 atoms, 100 k-points) on 16 vCPUs, summing to 56 min.", "Our DFT code, r²SCAN DFPT permittivity and Born charges with their ground state (13 atoms, 108 k-points, further k-points of its own for the field's response): 57 s on 16 vCPUs (AMD EPYC).", "phonopy, phonon spectrum and thermal properties from given force constants (13 atoms): 7 s on 4 vCPUs (Intel Xeon).", "phonopy, phonon density of states from given force constants (13 atoms): 3 s on 4 vCPUs (Intel Xeon).", "Together these used 15 vCPU-hours."]}}